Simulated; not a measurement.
{"fragment": "Rh(CH3CH(CH2)CH3)(PF3)2", "formula": "RhP2C4H9F6", "abbreviations": {"CH3CH(CH2)CH3": "isobutyl, C4H9"}, "face": "RhAl(110)", "about": "Part of a network of reactions for the thermal atomic layer deposition of RhAl on itself. The slab was cut from the crystal at rev-vdW-DF2's lattice (a = 2.990 Å), and is 6.4 Å thick, with its lowest 50% of atoms held and Al and Rh outermost. In rev-vdW-DF2 it had the lowest surface energy of 8 endings of 5 low-index faces that aren't polar, each in its smallest cell, at chemical potentials midway between those of the film's equilibria with its two neighbouring solids. In rev-vdW-DF2's tests of this slab with Cl, CO and an adatom, a finer k-mesh than the energies' moved an energy of adsorption by up to 0.04 eV (2.3%), a wider cell (where the site was the same) by 0.009 eV (0.5%), and more held layers by 0.06 eV (3.7%), where the percentages are of those energies' mean size.", "method": "Plane-wave PAW DFT. rev-vdW-DF2 made the structures and vibrations, from starts that learned potentials proposed, and r²SCAN+rVV10, optB88-vdW and RPBE are single points on those structures. optB88-vdW is close kin to rev-vdW-DF2, so their agreement shows little, and RPBE has no dispersion, so it binds large fragments too weakly. A star marks what is adsorbed. Each fragment is alone in its cell on a clean face, where a film that grows is crowded and rough. Energies are electronic, with no zero-point energy unless they say so. The slab is Al56Rh56, with its lowest 56 atoms held, in a cell of 1.77 nm² by 25 Å, with a dipole correction. Its k-mesh is 2×2 shifted for structures and 2×2 shifted for energies, which are extrapolated from a Gaussian smearing of 0.2 eV. Each energy had a search for lower electronic states. rev-vdW-DF2's also tested for a magnet, and the other methods have spin only where it found one. Free molecules and solids were relaxed in rev-vdW-DF2 too, in cells and meshes of their own, and each method has one cutoff for them and the slab. Atoms count as bonded within 1.22 times the sum of their covalent radii plus 0.1 Å, and hollows of different stacking aren't told apart. Wavenumbers are with the slab held still, so by the reduced mass the stretch of a bond to one of its atoms is too low, by up to about half where that atom is much the lighter.", "search": "The learned potential PET-MAD relaxed 112 starts, which were made by docking it at random sites. It then tried 96 changes to the lowest. Another learned potential relaxed 144 more starts. DFT relaxed 4 of the proposed structures.", "known_errors": ["Against 9 binding energies of H, O and small molecules on Ru, Rh and Ir, derived from measurements, the mean absolute error was 0.33 eV (29% of the mean size) in rev-vdW-DF2, 0.49 (43%) in r²SCAN+rVV10, 0.33 (29%) in optB88-vdW and 0.29 (25%) in RPBE. In rev-vdW-DF2, all of them were too strong. RPBE's error is mostly that of NH₃ and two alkanes, which it binds too weakly or not at all. In rev-vdW-DF2, 7 differences between them of over 0.2 eV (0.61 on average) were 25% off, and 100% had the right sign. So rev-vdW-DF2 missed our pass mark (0.2 eV and 25%, with differences under 50% off and 85% right in sign). Trends between faces are barely tested. No measured case had a halogen, a precursor or a large ligand, or was on Mo or a compound.", "In all 26 whole reactions that were checked against tabulated enthalpies (of metal halides, carbonyls and RuO₄), all four methods put the way from the gaseous precursor to the film too far uphill, by a mean 1.6 to 1.9 eV a molecule (47% to 57% of the mean size). Their spread doesn't show this error, and how it's shared among the steps is unknown.", "A random 75 early fragments were searched again, about three times as hard and from another seed. In rev-vdW-DF2 that found a state over 0.1 eV lower (3% of a mean formation energy) in 6 of them, by at most 0.8 eV. The larger ones among them had had about 50 to 65 starts on PET-MAD, where later ones have 112."], "first_starts_that_became_something_else_on_PET-MAD": {"Rh(CH3CH(CH2)CH3)(PF2)(PF3)* + F*": 40, "Rh(CH3CH(CH2)CH3)(PF2)2* + 2 F*": 13, "Rh(CH3CH(CH2)CH3)(PF)(PF3)* + 2 F*": 13, "Rh(CH3CH(CH2)CH3)(PF2)(PF)* + 3 F*": 4, "others": 12}, "formation_energy_eV": {"reaction": "Rh(solid) + 4 CH4(g) + 6 HF(g) + 2 PH3(g) → Rh(CH3CH(CH2)CH3)(PF3)2* + 9.5 H2(g)", "rev-vdW-DF2": -2.62, "r²SCAN+rVV10": -3.01, "optB88-vdW": -3.02, "RPBE": 0.54, "range": "3.56 eV, 155% of their mean size (0.40 eV without RPBE)", "signs": "differ, but only by RPBE's"}, "in_rev-vdW-DF2": {"bonded": "Rh to 2 Al and 2 Rh; P to 1 Rh", "bonds_to_the_slab_Å": {"Rh1–Al(s)": [2.5, 2.52], "Rh1–Rh(s)": [2.8, 3.05], "P16–Rh(s)": [2.91]}, "own_bonds_Å": {"Rh1–C2": 2.22, "C2–C5": 1.52, "C5–H6": 1.15, "C5–C7": 1.52, "C5–C11": 1.54, "Rh1–P16": 2.21, "F15–P16": 1.59, "P16–F17": 1.6, "P16–F18": 1.59, "Rh1–P20": 2.19, "F19–P20": 1.59, "P20–F21": 1.58, "P20–F22": 1.58}, "bader_charge_e": -0.81, "bader_charges_e": {"Rh1": -0.64, "C2": -0.14, "C5": 0.06, "C7": 0.01, "C11": 0.02, "F15": -0.82, "P16": 2.34, "F17": -0.79, "F18": -0.81, "F19": -0.81, "P20": 2.4, "F21": -0.79, "F22": -0.8}, "work_function_eV": {"clean": 5.02, "with_it": 5.07}, "d_band_centre_of_the_bonded_atoms_when_clean_eV": -1.62, "largest_move_of_a_slab_atom_Å": 0.11, "wavenumbers_cm-1": "24 38 40 45 49 62 67 80 88 101 111 125 142 164 171 184 193 209 229 252 263 275 294 311 349 352 375 386 414 480 489 539 678 745 761 781 790 803 807 812 874 917 940 970 1037 1103 1122 1151 1194 1248 1340 1358 1403 1425 1429 1441 1455 2402 2922 2930 2934 2994 2996 2997 3001 3003", "poses_and_their_eV_above_it_on_the_structures_mesh": [["Rh to 2 Al and 2 Rh; P to 1 Rh", 0.0], ["Rh to 2 Al and 2 Rh", 0.09]], "structure_Å": "Rh1 0.00 0.00 1.88; C2 1.76 0.67 3.06; H3 1.82 1.73 2.76; H4 1.42 0.62 4.11; C5 3.13 0.02 2.94; H6 3.42 0.01 1.84; C7 3.20 -1.42 3.43; H8 2.56 -2.09 2.84; H9 4.24 -1.80 3.36; H10 2.90 -1.49 4.49; C11 4.17 0.90 3.64; H12 5.18 0.48 3.50; H13 3.97 0.95 4.72; H14 4.16 1.93 3.24; F15 -2.79 1.75 2.82; P16 -1.20 1.59 2.84; F17 -1.13 1.37 4.42; F18 -0.79 3.12 2.91; F19 0.28 -3.18 3.03; P20 -0.28 -1.71 3.23; F21 0.15 -1.55 4.75; F22 -1.79 -2.12 3.50; Al(s) 1.38 0.78 -0.08; Al(s) -1.17 -1.04 -0.07; Rh(s) -1.12 1.65 -0.07; Rh(s) 1.33 -1.84 -0.15"}, "run_times": ["a search for a fragment's poses with the learned potential PET-MAD (134 atoms): 1,257 s on 16 vCPUs (AMD EPYC).", "relaxations with a learned potential, and not DFT (134 atoms): 91 s on one shared H100.", "rev-vdW-DF2 relaxation of a slab, 5 runs (112 to 134 atoms): 67 to 1,087 s each on 16 vCPUs (AMD EPYC, Intel Xeon).", "rev-vdW-DF2 single point on a slab, with a search for lower electronic states, 4 runs (112 to 134 atoms): 44 to 1,027 s each on 16 vCPUs (AMD EPYC, Intel Xeon).", "r²SCAN+rVV10 single point on a slab, with a search for lower electronic states, 2 runs (112 to 134 atoms): 200 to 207 s each on 16 vCPUs (AMD EPYC).", "optB88-vdW single point on a slab, with a search for lower electronic states, 2 runs (112 to 134 atoms): 58 to 146 s each on 16 vCPUs (AMD EPYC, Intel Xeon).", "RPBE single point on a slab, with a search for lower electronic states, 2 runs (112 to 134 atoms): 45 to 59 s each on 16 vCPUs (AMD EPYC).", "rev-vdW-DF2 force constants of an adsorbate by finite differences in the DFT code, 4 runs (134 atoms): 1,178 to 2,631 s each on 16 vCPUs (AMD EPYC, Intel Xeon)."]}